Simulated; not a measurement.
{"formula": "AgCu3Co4O12", "space_group": "Im-3", "property": "orbital make-up of the electronic states", "method": {"name": "r²SCAN+U (U = 3 eV on Cu and 2.3 eV on Co), with Löwdin's projections of the states", "program": "our DFT code", "known_error": "In our tests on eleven compounds of Cr to Ni, VASP's U, which acts on other orbitals than our DFT code's, gave the d states 1 to 9 points more of the valence edge, in one made the lowest empty state another band's, and moved the d states' centre up by up to 0.4 eV and the anion's p down by up to 0.6 in the five where those were compared, while another choice of orbitals often changes a share by 10 to 60% of itself."}, "notes": ["Our DFT code projects the states on free atoms' orbitals, made orthogonal by Löwdin's method, and our own script averages over energy, so counts and shares are approximate.", "A shell's centre is the mean energy of the middle 80% of its filled states, over all its element's atoms, and its marks are the means around their 10% and 90% points. Its count includes its share of the bonds, so a formally empty shell has one too.", "What a shell has below the lowest energy that is counted, as in the 2s bands of N, O and F, is left out, so its count can be short.", "Energies are from the Fermi level, and states are counted down to −12 eV. A shell may have gaps between its marks, so its centre is a mean and needn't be a level. Weight in a distant band can pull a mark far out, and the centre too.", "The U lowers the filled states of the shell that it acts on and raises the empty ones, so these figures depend on its size.", "Densities of states are of both spins, and are converged to about 5%, except beside narrow peaks and in dips. Those at the Fermi level are averaged over about 0.1 eV, so beside a steep edge they take in its tail.", "The rest of the states lies in shells that aren't named, such as most elements' outer s, or in no orbital, as between the atoms. Most metals' empty p shells aren't projected on, so their neighbours' counts and shares take in part of that weight.", "The remaining notes are on the crystal's structure and ground state.", "r²SCAN+U can choose the wrong magnetic order, or give one to a crystal that really has none."], "caution": "The crystal's structure or ground state is in some doubt; see the notes after the results.", "values": {"filled_shells": {"Ag 4d": {"electrons_per_atom": 9.6, "centre_eV": -2.19, "lower_mark_eV": -4.1, "upper_mark_eV": -0.5}, "Cu 3d": {"electrons_per_atom": 9.1, "centre_eV": -4.37, "lower_mark_eV": -6.4, "upper_mark_eV": -2.5}, "Co 3d": {"electrons_per_atom": 7.1, "centre_eV": -3.08, "lower_mark_eV": -5.9, "upper_mark_eV": -1.0}, "O 2p": {"electrons_per_atom": 4.9, "centre_eV": -3.77, "lower_mark_eV": -6.6, "upper_mark_eV": -0.7}}, "states_at_the_fermi_level_per_eV_per_atom": 0.53, "mean_states_per_eV_per_atom_in_ranges_from_the_fermi_level": {"−1.5 to 0 eV": 0.68, "−0.3 to 0 eV": 0.55, "0 to 0.3 eV": 0.31, "0 to 1.5 eV": 0.27}, "shares_at_the_fermi_level_percent": {"O 2p": 67, "Ag 4d": 16, "Co 3d": 14, "Cu 3d": 2, "the rest": 1}, "states_at_the_fermi_level_per_eV_per_atom_of_its_element": {"Ag 4d": 1.71, "Cu 3d": 0.076, "Co 3d": 0.36, "O 2p": 0.59}}, "structure": {"cell": {"a": 7.095}, "sites": [["Ag", "2a", 0, 0, 0], ["Cu", "6b", 0, 0.5, 0.5], ["Co", "8c", 0.25, 0.25, 0.25], ["O", "24g", 0, 0.1774, 0.3114]], "relaxed_in": "r²SCAN+U (U = 3 eV on Cu and 2.3 eV on Co)", "starting_structure": "a calculated one from the Alexandria database"}, "ground_state": {"method": "r²SCAN+U", "program": "our DFT code", "energy_above_hull_meV_per_atom": 134, "magnetic_order": "ferromagnetic"}, "notes_on_the_results": {"notes": ["Within 1.5 eV of the Fermi level the density of states, per eV and atom and averaged over about 0.1 eV, is highest (0.99) at −0.55 eV. Within 1.5 eV of the Fermi level it is lowest (0.009) at +0.50 eV.", "The remaining notes are on the crystal's structure and ground state.", "In its magnetic order, a distortion strains the crystal by up to 0.2% and shifts atoms by up to 0.01 Å, which is averaged out in the structure that is given.", "The crystal comes out as a metal with its U, which suits insulators: a U favours moments, and an order of charges or orbitals that would open a gap can be missed."]}, "run_times": {"this_property": ["Our DFT code, r²SCAN+U single point with density of states (20 atoms, 7×7×7 k-mesh, 13×13×13 k-mesh for the density of states, spin-polarised): 4.2 min on 16 vCPUs (Intel Xeon)."]}}